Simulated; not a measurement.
{"formula": "K2MgHfSe4", "space_group": "P2/m", "property": "effective masses", "method": {"name": "r²SCAN+rVV10 without spin–orbit coupling or phonons, as the bare bands' conductivity masses, averaged over each edge's carriers at 300 K", "program": "The DFT code and BoltzTraP2 26.3.1", "known_error": "In our tests against HSE06 with spin–orbit coupling, r²SCAN's mean masses were 8% off for the electrons of 12 semiconductors and 13% off for the holes of nine, which were mostly too light."}, "notes": ["A carrier's mass is the harmonic mean over directions.", "The distance to the next band is the least at one k-point, among the states within 0.1 eV of the edge.", "The remaining notes are on the crystal's structure and ground state.", "The gap in r²SCAN+rVV10 is typically 20 to 30% too narrow, by our tests.", "With spin–orbit coupling a gap in r²SCAN+rVV10 is usually too narrow, so it needn't be nearer the real one than the gap without."], "caution": "The crystal's structure or ground state is in some doubt; see the notes after the results.", "structure": {"cell": {"a": 6.902, "b": 3.96, "c": 7.836, "beta": 107.08}, "sites": [["K", "1a", 0, 0, 0], ["K", "1e", 0.5, 0.5, 0], ["Mg", "1f", 0, 0.5, 0.5], ["Hf", "1g", 0.5, 0, 0.5], ["Se", "2m", 0.2397, 0, 0.6936], ["Se", "2n", 0.2752, 0.5, 0.3007]], "relaxed_in": "r²SCAN+rVV10", "starting_structure": "a calculated one from the Alexandria database"}, "values": {"electron_mass_mₑ": 0.54, "electron_masses_by_direction_mₑ": {"along b": 0.22, "along [101]": 1.1, "at 8° from [10−1]": 28}, "electron_density_of_states_mass_mₑ": 1.4, "effective_density_of_conduction_states_at_300_K_per_cm3": 4.1e+19, "conduction_bottom_at": "Γ", "distance_to_the_next_conduction_band_eV": 1.24, "hole_mass_mₑ": 0.88, "hole_masses_by_direction_mₑ": {"along b": 0.41, "at 6° from a": 1.3, "at 6° from the normal to the ab plane": 4.7}, "hole_density_of_states_mass_mₑ": 2.0, "effective_density_of_valence_states_at_300_K_per_cm3": 6.9e+19, "valence_top_at": "Γ", "distance_to_the_next_valence_band_eV": 0.01}, "ground_state": {"method": "r²SCAN+rVV10", "program": "dft", "energy_above_hull_meV_per_atom": 10, "magnetic_order": "none"}, "notes_on_the_results": {"notes": ["The remaining notes are on the crystal's structure and ground state.", "The crystal lies 10 meV per atom above another structure of this formula, one from our own calculations in space group C2/c."]}, "run_times": {"this_property": ["r²SCAN+rVV10 single point with band energies, 5 runs (8 atoms, 50 k-points): from 5 s (bands at 80 k-points) to 24 s (bands at 320 k-points) on 16 vCPUs (Intel Xeon), summing to 83 s.", "BoltzTraP2, band interpolation and Boltzmann transport (8 atoms, 4 bands, 561 irreducible k-points): 6 s on 4 vCPUs (AMD EPYC).", "Together these used 23 vCPU-minutes."]}}